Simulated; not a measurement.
{"formula": "Ba6Ni5O15", "space_group": "R32", "property": "relaxed structure and formation energy", "method": {"name": "r²SCAN+U (U = 2.4 eV on Ni)", "program": "dft", "known_error": "On oxides and halides with a U in our tests, it missed measured formation enthalpies by 0.03 eV per atom and volumes by 1% on average. Its competing phases and elements may have used one too. Put on one zero, their energies agreed within 0.13 meV per atom in nine of ten, but about one magnetic run in fifty ended in another state."}, "notes": ["A learned potential took the relaxation's first steps, and DFT finished it. No distortion of lower symmetry was looked for, except any that an order of spins or orbitals brings, so the crystal may be unstable against one.", "The hull is built from a list of measured and predicted phases of these elements, in the same method. Most of those were relaxed by a learned potential and then loosely by DFT, which in a few left the potential's cell as it was.", "The energies of the metals with a U, and of O₂, F₂ and Cl₂, each have a shift that is fitted to measured formation enthalpies.", "A label such as Ba1 counts that element's sites, in the structure's order.", "The formation energy is relative to bcc Ba, Ni's fitted energy and O₂'s fitted energy.", "Our list of phases has no other structure of this formula, so none was compared.", "In our tests on oxides of divalent Mn or Ni, the gap in r²SCAN with a U was mostly too narrow, by up to 1.8 eV.", "r²SCAN+U can choose the wrong magnetic order, or give one to a crystal that really has none."], "caution": "Some of these results are doubtful; see the notes after them.", "structure": {"cell": {"a": 9.937, "c": 12.726}, "sites": [["Ba", "9d", 0.6487, 0, 0], ["Ba", "9e", 0.3355, 0, 0.5], ["Ni", "3a", 0, 0, 0], ["Ni", "6c", 0, 0, 0.2099], ["Ni", "6c", 0, 0, 0.4049], ["O", "9e", 0.8564, 0, 0.5], ["O", "18f", 0.0076, 0.1499, 0.6865], ["O", "18f", 0.0141, 0.8596, 0.1239]], "relaxed_in": "r²SCAN+U (U = 2.4 eV on Ni)", "before_relaxation": {"source": "a calculated one from the Materials Project", "space_group": "R32", "cell": {"a": 9.979, "c": 12.766}, "sites": [["Ba", "9d", 0.6487, 0, 0], ["Ba", "9e", 0.3356, 0, 0.5], ["Ni", "3a", 0, 0, 0], ["Ni", "6c", 0, 0, 0.2106], ["Ni", "6c", 0, 0, 0.4051], ["O", "9e", 0.8567, 0, 0.5], ["O", "18f", 0.007, 0.1491, 0.6862], ["O", "18f", 0.0128, 0.8599, 0.1241]]}}, "values": {"formation_energy_eV_per_atom": -1.977, "energy_above_hull_meV_per_atom": 0, "band_gap_eV": 1.43, "gap_is_direct": false, "least_direct_gap_eV": 1.46, "density_g_per_cm3": 6.21, "volume_Å3_per_atom": 13.95, "magnetic_order": "ferromagnetic", "kind_of_order_is_decided_in_this_method": false, "net_moment_μB_per_formula_unit": 2.0, "dimensions_of_bonding": 3, "is_polar": false, "nearest_neighbours_Å": {"Ni–O": 1.83, "Ba–O": 2.57}, "neighbours": {"Ba1": "10 O (8 at 2.57 to 2.81 and 2 at 3.19 Å)", "Ba2": "10 O at 2.63 to 3.03 Å", "Ni1": "6 O at 2.16 Å [distorted NiO₆ trigonal prism]", "Ni2": "6 O (3 at 1.83 and 3 at 1.96 Å) [NiO₆ octahedron, angles 80 to 97°]", "Ni3": "6 O (3 at 1.86 and 3 at 1.87 Å) [NiO₆ octahedron, angles 83 to 97°]", "O1 and O2": "2 Ni at 1.86 to 1.96 Å (81° apart) and 4 Ba at 2.63 to 3.03 Å", "O3": "2 Ni at 1.83 and 2.16 Å (84° apart) and 4 Ba at 2.57 to 3.19 Å"}, "shortest_distances_of_other_pairs_Å": {"Ni–Ni": 2.42, "Ba–Ni": 3.35, "Ba–Ba": 3.79}, "lowest_mixture_of_other_formulas": [{"formula": "BaNiO3", "space_group": "P6_3/mmc", "share_of_atoms": 0.769, "formation_energy_eV_per_atom": -1.875, "structure_is_from": "the Materials Project"}, {"formula": "BaO", "space_group": "Fm-3m", "share_of_atoms": 0.154, "formation_energy_eV_per_atom": -2.833, "structure_is_from": "the Materials Project"}, {"formula": "NiO", "space_group": "Fm-3m", "share_of_atoms": 0.077, "formation_energy_eV_per_atom": -1.234, "structure_is_from": "the Materials Project"}], "energy_above_that_mixture_meV_per_atom": -4}, "notes_on_the_results": {"notes": ["Another state ties with parallel spins, which are shown by convention.", "Through its 10 O, Ba1 shares faces with 8 Ba and 4 Ni, an edge with 1 Ni, and corners with 4 Ba and 6 Ni. Through its 10 O, Ba2 shares faces with 6 Ba and 4 Ni, edges with 2 Ba and 2 Ni, and corners with 6 Ba and 4 Ni. Through its 6 O, Ni1 shares faces with 2 Ni, edges with 9 Ba, and corners with 6 Ba. Through their 6 O, Ni2 and Ni3 each share faces with 6 Ba and 2 Ni, and corners with 6 Ba.", "The relaxed crystal is itself among the listed phases, one from the Materials Project, and the Materials Project or the COD lists a sample in its space group.", "The magnetic order is undecided, since the lowest states are too close to rank with confidence. The spins lie 7.1 Å or more apart and hardly couple, so they would be paramagnetic at all but the lowest temperatures.", "Occupations of the d shells' natural orbitals, out of 1 for each spin, with U = 2.4 eV on Ni: Ni1, majority 1.00 × 4, 0.99 and minority 0.99 × 3, 0.15 × 2; Ni2, majority 1.00, 0.99 × 2, 0.55 × 2 and minority 1.00 × 3, 0.53 × 2; Ni3, 1.00, 0.99 × 2, 0.54 × 2 in both spins.", "The electrons with a U may settle in several states, and this is the lowest that a search found in this cell.", "The band gap runs from the top of the valence bands at the zone-boundary point k = (0.5, 0, 0.5) in the minority spin to the bottom of the conduction bands at a point near k = (0, 0, 0.24) in the other. The least direct gap within one spin lies at a point near k = (0.07, 0, 0.19). Here k is in the reciprocal axes of the conventional cell."]}, "run_times": {"relaxation_and_ground_state": ["The learned potential PET-OMat, first guess at the structure, which DFT may not use (26 atoms): 10 s on 4 vCPUs (AMD EPYC).", "r²SCAN+U single point, 13 runs (26 atoms, spin-polarised): from 14 s to 2.4 min (both of those: 3×3×3 k-mesh, light settings) on 4 vCPUs, summing to 14 min.", "r²SCAN+U single point, 6 runs (spin-polarised): from 23 s (52 atoms, 16 k-points, light settings) to 81 s (26 atoms, 32 k-points) on 16 vCPUs, summing to 4.4 min.", "r²SCAN+U search for the lowest filling of the orbitals, 3 runs (26 atoms, 2×2×2 k-mesh, spin-polarised, light settings): 14 s to 4.5 min each on 4 vCPUs, summing to 5.8 min.", "r²SCAN+U relaxation (26 atoms, 32 k-points, spin-polarised, 5 steps): 39 s on 4 vCPUs (AMD EPYC 9R45).", "r²SCAN+U single point (26 atoms, 32 k-points, light settings): 23 s on 4 vCPUs (AMD EPYC).", "r²SCAN+U single point with band energies, 2 runs (26 atoms, 128 k-points, spin-polarised): 83 s (bands at 11 k-points) and 1.9 min (bands at 44 k-points) on 4 vCPUs (AMD EPYC).", "r²SCAN+U single point with band energies (26 atoms, 128 k-points, bands at 34 k-points, spin-polarised): 46 s on 16 vCPUs (AMD EPYC).", "Together these used 3.0 vCPU-hours."]}}